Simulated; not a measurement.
{"material": "amorphous Ta₀.₈Ba₀.₂O₂.₂ on 4H-SiC", "family": "amorphous insulators on GaN and silicon carbide", "design": {"channel": "4H-SiC", "host": "Ta", "guest": "Ba", "share": 0.2, "nitrogen": 0}, "what": "one cell of amorphous Ta₀.₈Ba₀.₂O₂.₂", "formula": "Ba6Ta24O66", "method": "Quenched from the melt with the learned potential PET-MAD, which also gave the vibrations, and relaxed with its cell in r²SCAN (our DFT code). The gap with vibrations is from one snapshot, so its difference from the gap at rest is noisy. A gap is at Γ. It passes over one filled level for every 20 anions, and up to as many empty ones that are spread over fewer than ten atoms. The optical permittivity is from r²SCAN in VASP.", "check_against_measurements": {"summary": "Barriers for holes were compared with 18 photoemission values from three groups, mostly of simple oxides on GaN. A change of insulator within one group's values was 0.63 eV off, against 1.03 eV for predicting no change, but among the metal oxides alone it was hardly better than predicting no change. Barriers for electrons failed the same check (1.6 eV off, no better than no change), and oxynitrides, the interface's own dipole and the other properties are unchecked.", "properties": {"barrier for holes": {"bar": "missed, with an error in a change of 0.63 eV, where 0.5 was allowed and predicting no change gives 1.03", "least_change_taken_as_resolved": "0.65 eV"}}, "failed": {"barrier for electrons": "an error in a change of 1.63 eV, against a bar of 0.50 and 1.60 for predicting no change"}}, "known_limit": "Against 12 measured cases on GaN and SiC, ten of this method's conduction edges were within about 0.8 eV, as often high as low. MgO's was about 3 eV too low, and that of an oxide of Al and Ti 1.5 eV too high. So a change in the barrier for electrons between insulators was no better than predicting none.", "caveats": ["By our own rule, a cell is partly crystallised if its cations' strongest Bragg peak is over half a perfect crystal's. Glassy ones have 0.15 to 0.4 of it, and some lie between.", "The hybrid's gaps of these glasses can miss those of real films by about 2 eV either way. Silica's is 9.9 eV against a measured 8.9 (Afanas'ev and Stesmans, 2000), and MgO's barriers on GaN are 2.3 eV for holes and 0.1 for electrons, against a measured 1.2 and 2.8 (Supardan and colleagues, 2019)."], "quench_ps": 13.8, "partly_crystallised": false, "density_g_cm3": 6.534, "optical_permittivity_zz": 3.615, "gap_ev": {"r2scan": 4.006, "hse06": 5.058, "dielectric_dependent_pbe0": 6.065, "dielectric_dependent_pbe0_with_vibrations": 5.783}, "cations": {"Ba": {"anions_around": 7.167, "median_bond_angstrom": 2.798}, "Ta": {"anions_around": 5.708, "median_bond_angstrom": 1.966}}, "largest_force_left_ev_angstrom": 0.036, "structure_from_learned_potential": {"lattice_angstrom": [[11.736, 0.0, 0.0], [0.0, 11.736, 0.0], [0.0, 0.0, 11.736]], "sites_fractional": [["Ta", 0.6581, 0.5909, 0.8488], ["O", 0.5148, 0.4401, 0.4939], ["Ta", 0.5776, 0.455, 0.3453], ["O", 0.2518, 0.651, 0.2494], ["O", 0.868, 0.0676, 0.7219], ["O", 0.8949, 0.9156, 0.2639], ["Ta", 0.3481, 0.4375, 0.486], ["Ba", 0.6737, 0.8006, 0.2861], ["Ta", 0.4509, 0.2034, 0.9034], ["Ta", 0.1167, 0.6383, 0.3408], ["Ta", 0.409, 0.628, 0.2184], ["Ta", 0.9714, 0.9432, 0.7859], ["Ta", 0.1885, 0.1708, 0.4538], ["O", 0.3139, 0.2885, 0.4543], ["O", 0.9917, 0.5344, 0.8856], ["O", 0.0368, 0.7489, 0.261], ["O", 0.0822, 0.5064, 0.2399], ["O", 0.9146, 0.8657, 0.9397], ["Ba", 0.6791, 0.1791, 0.1335], ["O", 0.5597, 0.3753, 0.1857], ["O", 0.0343, 0.7053, 0.0399], ["O", 0.6196, 0.9037, 0.0837], ["O", 0.8615, 0.8607, 0.6846], ["O", 0.9186, 0.3614, 0.3471], ["O", 0.6148, 0.5335, 0.9991], ["O", 0.3817, 0.92, 0.4805], ["Ta", 0.9129, 0.056, 0.3305], ["O", 0.4859, 0.1383, 0.53], ["O", 0.3398, 0.4273, 0.6533], ["Ta", 0.9593, 0.151, 0.0235], ["O", 0.5843, 0.2991, 0.9574], ["O", 0.4074, 0.7532, 0.6658], ["O", 0.9808, 0.572, 0.4345], ["O", 0.0537, 0.9636, 0.104], ["O", 0.8569, 0.9772, 0.4744], ["Ta", 0.4014, 0.1146, 0.6668], ["O", 0.8387, 0.4062, 0.5796], ["O", 0.5265, 0.1919, 0.7569], ["O", 0.7358, 0.4832, 0.7828], ["O", 0.6336, 0.9134, 0.6215], ["Ta", 0.6338, 0.1604, 0.4342], ["O", 0.1026, 0.9586, 0.7126], ["O", 0.6717, 0.911, 0.845], ["O", 0.1589, 0.2649, 0.284], ["Ba", 0.2439, 0.8373, 0.8238], ["O", 0.4726, 0.0801, 0.0008], ["O", 0.0319, 0.7644, 0.7966], ["Ba", 0.2328, 0.1051, 0.1317], ["O", 0.6195, 0.706, 0.7355], ["O", 0.0874, 0.2421, 0.0346], ["Ta", 0.4403, 0.0234, 0.3561], ["O", 0.8138, 0.7922, 0.1109], ["O", 0.1953, 0.4904, 0.4245], ["O", 0.7144, 0.5395, 0.3949], ["O", 0.3536, 0.6016, 0.5426], ["O", 0.4724, 0.8342, 0.8961], ["O", 0.5092, 0.1647, 0.3115], ["Ta", 0.0837, 0.3814, 0.3507], ["O", 0.3239, 0.1634, 0.8115], ["O", 0.9298, 0.1394, 0.192], ["O", 0.7648, 0.1262, 0.3398], ["O", 0.8019, 0.0335, 0.0241], ["Ta", 0.9502, 0.6809, 0.9018], ["O", 0.1981, 0.7404, 0.4519], ["Ta", 0.9747, 0.8334, 0.1314], ["Ta", 0.4483, 0.8981, 0.0466], ["O", 0.4369, 0.7272, 0.3677], ["O", 0.2612, 0.6066, 0.8082], ["Ba", 0.7704, 0.2719, 0.762], ["O", 0.2544, 0.1182, 0.5906], ["O", 0.0921, 0.2973, 0.4935], ["Ta", 0.7843, 0.981, 0.6126], ["O", 0.4961, 0.5396, 0.8108], ["Ta", 0.5094, 0.4224, 0.0436], ["Ta", 0.7519, 0.8919, 0.9867], ["O", 0.3869, 0.5241, 0.0913], ["O", 0.4328, 0.9581, 0.2139], ["Ta", 0.3509, 0.7632, 0.4942], ["O", 0.0567, 0.0832, 0.4014], ["O", 0.6606, 0.3165, 0.3833], ["O", 0.5983, 0.9912, 0.3995], ["O", 0.7805, 0.6896, 0.9041], ["O", 0.2866, 0.0857, 0.3512], ["O", 0.7116, 0.139, 0.5732], ["Ta", 0.3759, 0.5759, 0.7136], ["O", 0.0043, 0.0633, 0.8958], ["O", 0.4415, 0.7521, 0.1216], ["O", 0.298, 0.9245, 0.0203], ["Ta", 0.8534, 0.4712, 0.4457], ["Ta", 0.5526, 0.8495, 0.7458], ["Ba", 0.155, 0.4575, 0.0053], ["O", 0.5707, 0.5937, 0.2455], ["O", 0.3754, 0.3269, 0.9842], ["O", 0.4066, 0.4852, 0.3261], ["O", 0.4281, 0.9692, 0.7149], ["O", 0.8503, 0.2498, 0.9767]]}, "structure_after_r2scan": {"lattice_angstrom": [[11.908, -0.494, -0.477], [-0.494, 11.709, 0.433], [-0.477, 0.433, 11.395]], "sites_fractional": [["Ta", 0.6518, 0.582, 0.8658], ["O", 0.5257, 0.4132, 0.4936], ["Ta", 0.5751, 0.4524, 0.3373], ["O", 0.2374, 0.6327, 0.2339], ["O", 0.8584, 0.0656, 0.7541], ["O", 0.8951, 0.8981, 0.281], ["Ta", 0.3649, 0.4321, 0.5046], ["Ba", 0.6663, 0.7975, 0.3027], ["Ta", 0.4473, 0.2093, 0.8882], ["Ta", 0.1095, 0.6067, 0.3362], ["Ta", 0.3934, 0.6226, 0.2121], ["Ta", 0.9919, 0.9899, 0.8238], ["Ta", 0.1974, 0.1451, 0.4514], ["O", 0.3335, 0.2669, 0.5233], ["O", 0.994, 0.6055, 0.8258], ["O", 0.0138, 0.7103, 0.2661], ["O", 0.0774, 0.4763, 0.2383], ["O", 0.8981, 0.8878, 0.9655], ["Ba", 0.6883, 0.2164, 0.128], ["O", 0.5425, 0.3793, 0.1891], ["O", 0.9876, 0.6955, 0.0365], ["O", 0.6056, 0.9144, 0.0819], ["O", 0.8846, 0.8558, 0.7321], ["O", 0.9202, 0.3139, 0.3577], ["O", 0.633, 0.5229, 0.024], ["O", 0.3726, 0.9124, 0.4492], ["Ta", 0.9185, 0.0351, 0.3434], ["O", 0.5048, 0.1425, 0.4996], ["O", 0.3599, 0.4375, 0.6733], ["Ta", 0.9591, 0.1947, 0.0419], ["O", 0.5745, 0.3134, 0.9524], ["O", 0.4002, 0.7731, 0.6478], ["O", 0.9878, 0.5172, 0.4272], ["O", 0.0678, 0.9283, 0.1362], ["O", 0.8667, 0.9682, 0.5006], ["Ta", 0.4171, 0.1429, 0.6319], ["O", 0.8403, 0.3831, 0.584], ["O", 0.5259, 0.2266, 0.7377], ["O", 0.6979, 0.4791, 0.7808], ["O", 0.6538, 0.8702, 0.6212], ["Ta", 0.6523, 0.1432, 0.4227], ["O", 0.0902, 0.038, 0.7198], ["O", 0.6709, 0.9139, 0.8411], ["O", 0.1616, 0.2543, 0.3003], ["Ba", 0.2471, 0.893, 0.7565], ["O", 0.4853, 0.0833, 0.9834], ["O", 0.0668, 0.8453, 0.8581], ["Ba", 0.2207, 0.102, 0.1067], ["O", 0.5564, 0.6853, 0.7604], ["O", 0.0854, 0.2918, 0.0553], ["Ta", 0.4393, 0.0294, 0.3353], ["O", 0.7855, 0.8014, 0.1204], ["O", 0.2067, 0.4637, 0.4391], ["O", 0.7256, 0.5282, 0.3814], ["O", 0.3995, 0.6002, 0.5431], ["O", 0.4603, 0.8502, 0.8806], ["O", 0.5362, 0.1608, 0.2825], ["Ta", 0.0815, 0.3544, 0.3688], ["O", 0.333, 0.147, 0.7799], ["O", 0.9487, 0.1353, 0.204], ["O", 0.7739, 0.1049, 0.3354], ["O", 0.794, 0.0666, 0.0248], ["Ta", 0.9393, 0.7295, 0.8718], ["O", 0.2007, 0.7083, 0.4474], ["Ta", 0.9561, 0.8171, 0.1362], ["Ta", 0.4337, 0.9073, 0.0316], ["O", 0.432, 0.7292, 0.3471], ["O", 0.2752, 0.6236, 0.7913], ["Ba", 0.7517, 0.2737, 0.7614], ["O", 0.2739, 0.0583, 0.5748], ["O", 0.1066, 0.253, 0.5096], ["Ta", 0.7922, 0.9632, 0.6374], ["O", 0.4747, 0.5145, 0.8677], ["Ta", 0.4896, 0.4274, 0.0272], ["Ta", 0.7396, 0.9196, 0.9993], ["O", 0.3774, 0.5182, 0.0854], ["O", 0.4092, 0.9674, 0.1916], ["Ta", 0.3538, 0.754, 0.4759], ["O", 0.0719, 0.0428, 0.4095], ["O", 0.6898, 0.3139, 0.3823], ["O", 0.5887, 0.9807, 0.3969], ["O", 0.7761, 0.6904, 0.8841], ["O", 0.3034, 0.1071, 0.3375], ["O", 0.7197, 0.1089, 0.5761], ["Ta", 0.3973, 0.5919, 0.7269], ["O", 0.0256, 0.099, 0.9424], ["O", 0.415, 0.754, 0.1057], ["O", 0.2924, 0.9442, 0.9789], ["Ta", 0.8407, 0.4234, 0.4333], ["Ta", 0.5406, 0.8578, 0.7386], ["Ba", 0.1303, 0.5132, 0.0034], ["O", 0.5589, 0.5999, 0.2506], ["O", 0.3679, 0.3035, 0.9799], ["O", 0.401, 0.4806, 0.3323], ["O", 0.4726, 0.9948, 0.6868], ["O", 0.854, 0.2907, 0.9806]]}, "run_times": ["r²SCAN and HSE06 on the channel's crystal in our DFT code (8 atoms): 8 s on 16 vCPUs (Intel Xeon).", "melt, quench and vibrations of the glass with PET-MAD, 6 runs (96 atoms): 2,279 to 2,693 s each on 4 vCPUs (AMD EPYC).", "r²SCAN relaxation of the glass in our DFT code, 6 runs (96 atoms): 522 to 779 s each on 16 vCPUs (AMD EPYC, Intel Xeon).", "levels of the glass in our DFT code, once with HSE06 and twice with dielectric-dependent PBE0, 6 runs (96 atoms): 203 to 395 s each on 16 vCPUs (AMD EPYC).", "melt and quench of the insulator on the channel with PET-MAD, 10 runs (276 atoms): 1,232 to 2,507 s each on 16 vCPUs (AMD EPYC).", "r²SCAN relaxation of the stack in our DFT code, 10 runs (372 atoms): 193 to 545 s each on 16 vCPUs (AMD EPYC, Intel Xeon)."]}